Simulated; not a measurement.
{"formula": "Sc4W2In3C3", "space_group": "C2/c", "property": "relaxed structure and formation energy", "method": {"name": "r²SCAN", "program": "dft", "known_error": "On alloys and other crystals with few anions or none in our tests, it missed measured formation enthalpies by 0.05 eV per atom and volumes by 1.5% on average. Its competing phases and elements may have used any of our builds. Put on one zero, their energies agreed within 0.13 meV per atom in nine of ten, but about one magnetic run in fifty ended in another state."}, "notes": ["A learned potential took the relaxation's first steps, and DFT finished it. No distortion of lower symmetry was looked for, except any that an order of spins or orbitals brings, so the crystal may be unstable against one.", "The values with spin–orbit coupling rest on a further run, with no atom moved. All the others leave it out.", "The hull is built from a list of measured and predicted phases of these elements, in the same method. Most of those were relaxed by a learned potential and then loosely by DFT, which in a few left the potential's cell as it was.", "In our tests the cohesive energies of 22 transition metals missed by 0.4 eV per atom on average, and a compound carries its elements' errors in proportion.", "The states at the Fermi level are averaged over about 0.1 eV.", "A label such as Sc1 counts that element's sites, in the structure's order.", "Our list of phases has no other structure of this formula, so none was compared."], "structure": {"cell": {"a": 9.76, "b": 5.676, "c": 14.745, "beta": 103.14}, "sites": [["Sc", "8f", 0.1125, 0.0716, 0.0865], ["Sc", "8f", 0.2151, 0.0903, 0.4134], ["W", "8f", 0.0647, 0.4118, 0.9303], ["In", "4e", 0, 0.8858, 0.25], ["In", "8f", 0.1516, 0.4311, 0.2475], ["C", "4c", 0.25, 0.25, 0], ["C", "8f", 0.0785, 0.2642, 0.4999]], "relaxed_in": "r²SCAN", "before_relaxation": {"source": "a calculated one from the Open Quantum Materials Database", "space_group": "C2/c", "cell": {"a": 9.789, "b": 5.69, "c": 14.827, "beta": 103.03}, "sites": [["Sc", "8f", 0.1123, 0.072, 0.0861], ["Sc", "8f", 0.2157, 0.0894, 0.4138], ["W", "8f", 0.0648, 0.4118, 0.9301], ["In", "4e", 0, 0.8864, 0.25], ["In", "8f", 0.1529, 0.4278, 0.2477], ["C", "4c", 0.25, 0.25, 0], ["C", "8f", 0.0786, 0.2638, 0.5]]}}, "values": {"formation_energy_eV_per_atom": -0.561, "energy_above_hull_meV_per_atom": 0, "cohesive_energy_eV_per_atom": 5.74, "band_gap_eV": 0.0, "states_at_fermi_level_per_eV_per_atom": 0.31, "unenhanced_sommerfeld_coefficient_mJ_per_K2_per_mol_of_atoms": 0.72, "density_g_per_cm3": 7.75, "volume_Å3_per_atom": 16.57, "magnetic_order": "none", "formation_energy_with_spin_orbit_eV_per_atom": -0.556, "band_gap_with_spin_orbit_eV": 0.0, "states_at_fermi_level_with_spin_orbit_per_eV_per_atom": 0.32, "dimensions_of_bonding": 3, "is_polar": false, "nearest_neighbours_Å": {"W–C": 2.08, "Sc–C": 2.27, "In–In": 2.98}, "neighbours": {"Sc1 and Sc2": "3 C at 2.27 to 2.30 Å, 4 W at 2.95 to 3.38 Å, 3 In at 3.04 to 3.09 Å and 5 Sc at 3.07 to 3.39 Å", "W": "3 C (1 at 2.08, 1 at 2.09 and 1 at 2.10 Å), 1 W at 2.83 Å, 8 Sc at 2.95 to 3.38 Å and 3 In (1 at 3.09, 1 at 3.10 and 1 at 3.13 Å)", "In1 and In2": "6 In (2 at 2.98 and 4 at 3.40 to 3.43 Å), 4 Sc at 3.04 to 3.09 Å and 2 W at 3.09 to 3.13 Å", "C1": "2 W at 2.08 Å and 4 Sc (2 at 2.29 and 2 at 2.30 Å) [CW₂Sc₄ octahedron, angles 85 to 95°]", "C2": "2 W at 2.09 and 2.10 Å and 4 Sc (1 at 2.27 and 3 at 2.28 Å) [CW₂Sc₄ octahedron, angles 85 to 101°]"}, "lowest_mixture_of_other_formulas": [{"formula": "Sc2W2C3", "space_group": "C2/m", "share_of_atoms": 0.486, "formation_energy_eV_per_atom": -0.507, "structure_is_from": "OQMD"}, {"formula": "ScIn3", "space_group": "Pm-3m", "share_of_atoms": 0.278, "formation_energy_eV_per_atom": -0.396, "structure_is_from": "the Materials Project"}, {"formula": "Sc3InC", "space_group": "Pm-3m", "share_of_atoms": 0.208, "formation_energy_eV_per_atom": -0.812, "structure_is_from": "the Materials Project"}, {"formula": "W", "share_of_atoms": 0.028}], "energy_above_that_mixture_meV_per_atom": -36}, "notes_on_the_results": {"notes": ["Through its 3 C, each Sc shares edges with 2 Sc and 1 W, and corners with 5 Sc (Sc–C–Sc 89 to 180°) and 4 W. Through its 3 C, W shares edges with 2 Sc and 1 W, and corners with 8 Sc and 1 W (W–C–W 180°). That count leaves out In.", "The formation energy is relative to hcp Sc (ferromagnetic in r²SCAN, unlike the real metal; the moments lower that metal by about 40 meV per Sc atom), bcc W, tetragonal In and graphite.", "The relaxed crystal is itself among the listed phases, one from OQMD.", "No lower state came from starting with parallel or opposed spins."]}, "run_times": {"relaxation_and_ground_state": ["The learned potential PET-MAD, first guess at the structure, which DFT may not use (24 atoms): 13 s on 4 vCPUs (AMD EPYC).", "r²SCAN single point (24 atoms, 24 k-points, spin-polarised): 37 s on 4 vCPUs (AMD EPYC).", "r²SCAN single point, 11 runs: from 5 s (24 atoms, 72 k-points, light settings) to 58 s (48 atoms, 50 k-points, spin-polarised, light settings) on 16 vCPUs, summing to 3.9 min.", "r²SCAN relaxation (24 atoms, 96 k-points, 5 steps): 22 s on 16 vCPUs (AMD EPYC).", "r²SCAN single point with band energies (24 atoms, 120 k-points, bands at 164 k-points): 47 s on 16 vCPUs (AMD EPYC).", "r²SCAN single point with density of states (24 atoms, 50 k-points, 400-point k-mesh for the density of states): 24 s on 16 vCPUs (AMD EPYC).", "r²SCAN+SOC single point with density of states (24 atoms, 50 k-points, 400-point k-mesh for the density of states): 83 s on 16 vCPUs (AMD EPYC).", "Together these used 1.9 vCPU-hours."]}}